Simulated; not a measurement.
{"step": "HCHO* → CH2* + O*", "covered_by": "hfac*, 2 in the cell, or 1.3 a nm²", "abbreviations": {"hfac": "hexafluoroacetylacetonate, C5HO2F6"}, "face": "Rh(111)", "about": "Part of a network of reactions for the thermal atomic layer deposition of Rh on itself. The slab was cut from the crystal at rev-vdW-DF2's lattice (a = 3.811 Å), and is 6.6 Å thick, with its lowest 50% of atoms held. In rev-vdW-DF2's tests of this slab with Cl, CO and an adatom, a finer k-mesh than the energies' moved an energy of adsorption by up to 0.01 eV (0.6%), a wider cell (where the site was the same) by 0.04 eV (2.1%), and more held layers by 0.06 eV (3.0%), where the percentages are of those energies' mean size. The clean slab has no moment in rev-vdW-DF2, but r²SCAN+rVV10 has a magnetic state that is 3 meV an atom lower, which isn't used.", "method": "Plane-wave PAW DFT in our DFT code. rev-vdW-DF2 made the structures and vibrations, from starts that learned potentials proposed, and r²SCAN+rVV10, optB88-vdW and RPBE are single points on those structures. optB88-vdW is close kin to rev-vdW-DF2, so their agreement shows little. RPBE has no dispersion, so it binds large fragments too weakly, to the slab and to each other. A star marks what is adsorbed. Energies are electronic, with no zero-point energy unless they say so. PET-MAD ran with D3 dispersion. The slab is Rh100, with its lowest 50 atoms held, in a cell of 1.57 nm² by 25 Å, with a dipole correction. Its k-mesh is 2×2 shifted for structures and 3×3 for energies, which are extrapolated from a Gaussian smearing of 0.2 eV. Each energy had a search for lower electronic states. rev-vdW-DF2's also tested for a magnet, and the other methods have spin only where it found one. In a bond or a structure the slab's atoms are marked (s) and the layer's (l), and z is from the slab's highest atom under the layer alone. Atoms count as bonded within 1.22 times the sum of their covalent radii plus 0.1 Å, and hollows of different stacking aren't told apart. Wavenumbers are with the slab held still, so by the reduced mass the stretch of a bond to one of its atoms is too low, by up to about half where that atom is much the lighter. The layer is held still too, so the stretch of a heavy atom's bond to one of its light atoms can be several times too low. The layer's copies are spectators, and whatever the equation names is added to them. Every structure has that same count, which stay whole on the slab but are arranged anew, and its energy is taken against the layer alone, as its own search arranged it, which needn't be the lowest way. What is added can squeeze the spectators into the rest of a small cell, which can cost more than on a wide face at this coverage. Only a metal atom that is added, bare or in a complex, may bond to spectators, and not if one of its ligands is their like. Any other bond to one counts as another species, and so as another step. Whether such a layer would form, or last at a process's temperature, isn't tested here. Each reactant and product is at its lowest found, in a cell of its own with the whole layer.", "the_layer_alone_in_rev-vdW-DF2": {"copies_by_their_bonds": {"C to 1 Rh (×3); O to 1 Rh; O to 2 Rh": 2}}, "search": "The learned potential PET-MAD began 18 scans and 40 guesses with the bonds half made, tried tops in 112 further arrangements of the spectators, and refined the lowest. DFT tried 3 of its lowest paths, and a lower one may exist. Moves between sites, of the spectators too, are taken to be faster than the step.", "known_errors": ["Against 15 barriers of small molecules on Ru, Rh, Ir and NiAl, derived from measurements (three are those of functionals that match molecular beams, one of them RPBE), the mean absolute error was 0.41 eV (46% of the mean size) in rev-vdW-DF2, 0.50 (55%) in r²SCAN+rVV10, 0.35 (39%) in optB88-vdW and 0.16 (18%) in RPBE. On average rev-vdW-DF2 put the 7 from the gas 0.56 eV (77%) too low, the 5 splittings on the surface 0.29 eV (31%) too low and the 3 recombinations 0.28 eV (22%) too high. In rev-vdW-DF2, 29 differences between them of over 0.2 eV (0.87 on average) were 58% off, and 86% had the right sign. So rev-vdW-DF2 missed our pass mark (0.2 eV and 25%, with differences under 50% off and 85% right in sign). RPBE met it. Trends between faces are barely tested. No measured case had a halogen, a precursor or a large ligand, or was on Mo or a silicide.", "That check is of clean faces. Among spectators only two values were checked, water's binding among O on Ru and CO's barrier to burning among O on Rh (with 0.44 of a layer, against the measured 0.5), and the mean absolute error was 0.18 eV (20% of the mean size) in rev-vdW-DF2, 0.33 (37%) in r²SCAN+rVV10, 0.18 (21%) in optB88-vdW and 0.27 (30%) in RPBE. These are too few for a pass.", "A lower arrangement may exist. A fragment that is no step's reactant has seldom had such a start.", "Of 161 random states and tops on covered faces, a search twice as long from another seed found one lower by over 0.1 eV for 29 (18%), by 1.12 eV at most, and only a higher one for 25. It found one for 1 of the 2 that had none.", "In 14 random cases with no spin in the narrower cells, VASP's r²SCAN+rVV10 gave the saddles' heights over their two ends within 0.008 eV of this program's on average (1.0% of their mean size), and 0.04 eV at worst."], "outcome": "The top is a saddle that was converged on DFT's forces, with a negative curvature along its mode. DFT relaxations from its two sides gave the structures before and after it. Those could stop at 0.05 eV/Å, so either may be a shelf and no true minimum.", "top_above_the_reactants_eV": {"covered": {"rev-vdW-DF2": 1.1, "r²SCAN+rVV10": 1.15, "optB88-vdW": 1.08, "RPBE": 1.1, "range": "0.07 eV, 6% of their mean size (0.07 eV without RPBE)"}, "clean": {"rev-vdW-DF2": 1.1, "r²SCAN+rVV10": 1.14, "optB88-vdW": 1.08, "RPBE": 1.13}}, "top_above_the_free_molecule_eV": {"covered": {"rev-vdW-DF2": -0.1, "r²SCAN+rVV10": -0.3, "optB88-vdW": -0.13, "RPBE": 0.77, "range": "1.07 eV, 329% of their mean size (0.20 eV without RPBE)", "signs": "differ, but only by RPBE's"}, "clean": {"rev-vdW-DF2": -0.03, "r²SCAN+rVV10": -0.25, "optB88-vdW": -0.03, "RPBE": 0.78}}, "top_above_the_products_eV": {"covered": {"rev-vdW-DF2": 1.32, "r²SCAN+rVV10": 1.46, "optB88-vdW": 1.21, "RPBE": 1.21, "range": "0.25 eV, 19% of their mean size (0.25 eV without RPBE)"}, "clean": {"rev-vdW-DF2": 1.43, "r²SCAN+rVV10": 1.58, "optB88-vdW": 1.32, "RPBE": 1.35}}, "reaction_energy_eV": {"covered": {"rev-vdW-DF2": -0.22, "r²SCAN+rVV10": -0.3, "optB88-vdW": -0.13, "RPBE": -0.1, "range": "0.20 eV, 107% of their mean size (0.17 eV without RPBE)", "signs": "agree"}, "clean": {"rev-vdW-DF2": -0.33, "r²SCAN+rVV10": -0.43, "optB88-vdW": -0.24, "RPBE": -0.23}}, "rise_of_the_top_from_the_clean_face_eV": {"rev-vdW-DF2": -0.07, "r²SCAN+rVV10": -0.05, "optB88-vdW": -0.1, "RPBE": -0.01, "range": "0.09 eV, of values near zero (0.05 eV without RPBE)", "signs": "too near zero to tell"}, "rates": {"about": "By transition-state theory, at kT/h over the highest in free energy of the top and the two sides, with no tunnelling, diffusion or count of equivalent paths. Where two fragments meet, a constant is per site, and is to be multiplied by both coverages. The adsorbate's atoms vibrate harmonically on a rigid slab, with imaginary modes and those under 50 cm⁻¹ raised to that, which understates the entropy of what is loosely bound. They leave out the layer's own vibrations and the entropy of its arrangements.", "°C": [200, 300, 400], "forward": {"rev-vdW-DF2_zero_point_change_to_the_top_eV": -0.08, "rev-vdW-DF2_prefactor_over_the_top_at_300_°C_per_s": "1.1e+13", "log10_rate_constant_per_s": {"rev-vdW-DF2": [2.1, 4.1, 5.5], "r²SCAN+rVV10": [1.5, 3.6, 5.1], "optB88-vdW": [2.3, 4.3, 5.6], "RPBE": [2.1, 4.0, 5.4], "range": [0.8, 0.7, 0.5], "range_without_RPBE": [0.8, 0.7, 0.5]}}, "backward": {"rev-vdW-DF2_zero_point_change_to_the_top_eV": 0.04, "rev-vdW-DF2_prefactor_over_the_top_at_300_°C_per_s": "1.4e+13", "log10_rate_constant_per_s": {"rev-vdW-DF2": [-1.4, 1.2, 3.0], "r²SCAN+rVV10": [-2.9, -0.1, 1.9], "optB88-vdW": [-0.2, 2.2, 3.8], "RPBE": [-0.2, 2.2, 3.8], "range": [2.7, 2.3, 1.9], "range_without_RPBE": [2.7, 2.3, 1.9]}}, "from_the_gas": {"about": "Of an ideal gas that is trapped at every collision, and then either leaves or takes this step, on 15 sites a nm². It assumes a free way to where the path begins, which may be a ready hole in the layer, so the real chance may be orders of magnitude lower.", "collisions_per_site_and_s_at_10_Pa": [15000.0, 13000.0, 12000.0], "log10_chance_per_collision_if_the_way_in_is_free": {"rev-vdW-DF2": [-3.2, -3.3, -3.3], "r²SCAN+rVV10": [-1.1, -1.5, -1.8], "optB88-vdW": [-2.9, -3.0, -3.1], "RPBE": [-12.5, -10.9, -9.8], "range": [11.4, 9.4, 8.0], "range_without_RPBE": [2.1, 1.8, 1.5]}}}, "in_rev-vdW-DF2": {"apart": {"HCHO*": "C to 1 Rh; O to 2 Rh", "CH2*": "C to 3 Rh; H to 1 Rh", "O*": "O to 3 Rh"}, "along_the_path": {"before": {"eV_against_the_top_on_the_structures_mesh": -1.09, "parting_C1–O4_Å": 1.39, "bonded": "C to 1 Rh; O to 2 Rh"}, "top": {"eV_against_the_top_on_the_structures_mesh": 0.0, "parting_C1–O4_Å": 2.08, "bonded": "C to 1 Rh; O to 3 Rh"}, "after": {"eV_against_the_top_on_the_structures_mesh": -1.09, "parting_C1–O4_Å": 3.2, "bonded": "C to 2 Rh; O to 3 Rh"}}, "at_the_top": {"bonds_to_the_slab_Å": {"C1–Rh(s)": [1.92], "O4–Rh(s)": [2.0, 2.01, 2.39]}, "own_bonds_Å": {"C1–H2": 1.1, "C1–H3": 1.1}, "bader_charge_e": -0.61, "bader_charges_e": {"C1": -0.06, "H2": 0.09, "H3": 0.09, "O4": -0.73}, "work_function_eV": {"the_layer_alone": 5.93, "with_it": 5.81}, "wavenumbers_cm-1": "413i 147 164 323 479 570 586 671 923 1318 2970 3076", "to_the_nearest_spectators_Å": ["H2–F(l) 2.88", "C1–O(l) 3.51"], "structure_Å": "C1 0.00 0.00 1.71; H2 -0.41 0.83 2.30; H3 0.55 -0.75 2.30; O4 1.74 1.03 1.21; Rh(s) -0.61 -0.34 -0.07; Rh(s) 2.08 -0.34 -0.22; Rh(s) 0.73 2.03 -0.20; Rh(s) 3.42 1.99 -0.19; F(l) -2.84 2.36 2.56; O(l) -3.43 -0.74 1.82"}}, "notes": ["Some of the clean face's values are from a cell of another width."], "doubts": ["The barrier to getting through the layer from the gas has no estimate here, and may be what limits this step."], "run_times": ["a search for a fragment's layers with the learned potential PET-MAD (184 atoms): 4,902 s on 16 vCPUs (AMD EPYC).", "anneals by molecular dynamics, and relaxations with a learned potential, and not DFT (128 atoms): 99 s on one shared H100.", "relaxations with a learned potential, and not DFT (128 atoms): 2 s on one shared H100.", "rev-vdW-DF2 relaxation of a slab in our DFT code, 4 runs (128 atoms): 282 to 428 s each on 16 vCPUs (AMD EPYC).", "rev-vdW-DF2 single point on a slab in our DFT code, with a search for lower electronic states, 4 runs (128 to 132 atoms): 104 to 2,474 s each on 16 vCPUs (AMD EPYC, Intel Xeon).", "a search for a fragment's poses with the learned potential PET-MAD (104 atoms): 152 s on 16 vCPUs (Intel Xeon).", "a search for a step's saddles with the learned potential PET-MAD, 2 runs (104 to 132 atoms): 1,740 to 2,015 s each on 16 vCPUs (AMD EPYC).", "a search for a fragment's poses among spectators with the learned potential PET-MAD (132 atoms): 498 s on 16 vCPUs (Intel Xeon).", "rev-vdW-DF2 search for a saddle and its ends in our DFT code, with the learned potential PET-MAD choosing the steps (132 atoms): 3,929 s on 16 vCPUs (Intel Xeon).", "r²SCAN+rVV10 single point on a slab in our DFT code, with a search for lower electronic states, 2 runs (128 to 132 atoms): 489 to 762 s each on 16 vCPUs (AMD EPYC, Intel Xeon).", "optB88-vdW single point on a slab in our DFT code, with a search for lower electronic states, 2 runs (128 to 132 atoms): 183 to 548 s each on 16 vCPUs (Intel Xeon).", "RPBE single point on a slab in our DFT code, with a search for lower electronic states, 2 runs (128 to 132 atoms): 91 to 259 s each on 16 vCPUs (AMD EPYC, Intel Xeon).", "rev-vdW-DF2 force constants of an adsorbate by finite differences in our DFT code (132 atoms): 1,128 s on 16 vCPUs (Intel Xeon)."]}